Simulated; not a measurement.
{"formula": "(N2H5)4(P4O12)", "space_group": "P-1", "property": "electric field gradients and quadrupole couplings", "method": {"name": "r²SCAN+rVV10", "program": "dft", "known_error": "In our tests on 74 crystals, 83 quadrupole couplings of various elements lay typically 10% from the measured ones, and within 25% four times in five, though small ones can be far off."}, "notes": ["The gradients are for atoms at rest. Vzz is the tensor's principal value of largest size. A coupling is the size of eQVzz/h, for the isotope's tabulated quadrupole moment Q (Stone, IAEA, INDC(NDS)-0833, 2021). A site's number counts its element's sites in the structure's order.", "Our tests had no ²H, and no ¹⁴N in a molecule. Where water or a CH₃, NH₃ or NH₄ group turns, a measured coupling is an average, and can be far smaller.", "The remaining notes are on the crystal's structure and ground state.", "In a crystal of molecules, the gap in r²SCAN+rVV10 was typically 35 to 45% narrower than by G₀W₀ in our tests."], "caution": "Some of these results are doubtful; see the notes after them.", "structure": {"cell": {"a": 7.277, "b": 7.59, "c": 8.393, "alpha": 68.24, "beta": 65.54, "gamma": 84.46}, "sites": [["P", "2i", 0.1686, 0.1272, 0.2357], ["P", "2i", 0.2166, 0.7741, 0.5146], ["O", "2i", 0.0243, 0.2383, 0.3693], ["O", "2i", 0.0435, 0.0103, 0.2045], ["O", "2i", 0.253, 0.6457, 0.4081], ["O", "2i", 0.2714, 0.9926, 0.3726], ["O", "2i", 0.3305, 0.2682, 0.0764], ["O", "2i", 0.3258, 0.7471, 0.6372], ["N", "2i", 0.1483, 0.6414, 0.1041], ["N", "2i", 0.2677, 0.2633, 0.5906], ["N", "2i", 0.2756, 0.8058, 0.9551], ["N", "2i", 0.2888, 0.2355, 0.7622], ["H", "2i", 0.1512, 0.1674, 0.6294], ["H", "2i", 0.17, 0.6311, 0.2202], ["H", "2i", 0.1612, 0.2858, 0.8398], ["H", "2i", 0.2121, 0.527, 0.0704], ["H", "2i", 0.2157, 0.927, 0.9773], ["H", "2i", 0.2396, 0.4026, 0.5243], ["H", "2i", 0.2778, 0.8092, 0.8295], ["H", "2i", 0.4027, 0.2334, 0.4988], ["H", "2i", 0.4094, 0.3214, 0.7276], ["H", "2i", 0.4236, 0.7978, 0.9445]], "relaxed_in": "r²SCAN+rVV10", "starting_structure": "a measured one from the Crystallography Open Database"}, "values": {"sites": {"P1": {"Vzz_1e21_V_per_m2": -8.75, "asymmetry": 0.46}, "P2": {"Vzz_1e21_V_per_m2": -7.67, "asymmetry": 0.69}, "O1": {"Vzz_1e21_V_per_m2": 13.0, "asymmetry": 0.36, "isotope": "17O", "quadrupole_coupling_size_MHz": 8.02, "highest_NQR_line_MHz": 2.35}, "O2": {"Vzz_1e21_V_per_m2": 7.53, "asymmetry": 0.07, "isotope": "17O", "quadrupole_coupling_size_MHz": 4.66, "highest_NQR_line_MHz": 1.4}, "O3": {"Vzz_1e21_V_per_m2": 7.97, "asymmetry": 0.15, "isotope": "17O", "quadrupole_coupling_size_MHz": 4.94, "highest_NQR_line_MHz": 1.47}, "O4": {"Vzz_1e21_V_per_m2": 12.8, "asymmetry": 0.4, "isotope": "17O", "quadrupole_coupling_size_MHz": 7.95, "highest_NQR_line_MHz": 2.31}, "O5": {"Vzz_1e21_V_per_m2": 7.55, "asymmetry": 0.28, "isotope": "17O", "quadrupole_coupling_size_MHz": 4.68, "highest_NQR_line_MHz": 1.38}, "O6": {"Vzz_1e21_V_per_m2": 7.96, "asymmetry": 0.26, "isotope": "17O", "quadrupole_coupling_size_MHz": 4.93, "highest_NQR_line_MHz": 1.46}, "N1": {"Vzz_1e21_V_per_m2": 11.5, "asymmetry": 0.99, "isotope": "14N", "quadrupole_coupling_size_MHz": 5.7, "highest_NQR_line_MHz": 5.67}, "N2": {"Vzz_1e21_V_per_m2": 5.75, "asymmetry": 0.06, "Vzz_axis": "towards a neighbouring N", "isotope": "14N", "quadrupole_coupling_size_MHz": 2.84, "highest_NQR_line_MHz": 2.17}, "N3": {"Vzz_1e21_V_per_m2": 5.89, "asymmetry": 0.11, "Vzz_axis": "towards a neighbouring N", "isotope": "14N", "quadrupole_coupling_size_MHz": 2.91, "highest_NQR_line_MHz": 2.26}, "N4": {"Vzz_1e21_V_per_m2": -11.8, "asymmetry": 1.0, "isotope": "14N", "quadrupole_coupling_size_MHz": 5.83, "highest_NQR_line_MHz": 5.82}, "H1": {"Vzz_1e21_V_per_m2": 2.59, "asymmetry": 0.04, "isotope": "2H", "quadrupole_coupling_size_MHz": 0.179, "highest_NQR_line_MHz": 0.136}, "H2": {"Vzz_1e21_V_per_m2": 3.07, "asymmetry": 0.18, "isotope": "2H", "quadrupole_coupling_size_MHz": 0.212, "highest_NQR_line_MHz": 0.169}, "H3": {"Vzz_1e21_V_per_m2": 3.11, "asymmetry": 0.17, "isotope": "2H", "quadrupole_coupling_size_MHz": 0.215, "highest_NQR_line_MHz": 0.171}, "H4": {"Vzz_1e21_V_per_m2": 3.16, "asymmetry": 0.19, "isotope": "2H", "quadrupole_coupling_size_MHz": 0.219, "highest_NQR_line_MHz": 0.174}, "H5": {"Vzz_1e21_V_per_m2": 2.92, "asymmetry": 0.04, "isotope": "2H", "quadrupole_coupling_size_MHz": 0.202, "highest_NQR_line_MHz": 0.154}, "H6": {"Vzz_1e21_V_per_m2": 2.36, "asymmetry": 0.08, "isotope": "2H", "quadrupole_coupling_size_MHz": 0.163, "highest_NQR_line_MHz": 0.125}, "H7": {"Vzz_1e21_V_per_m2": 2.47, "asymmetry": 0.08, "isotope": "2H", "quadrupole_coupling_size_MHz": 0.171, "highest_NQR_line_MHz": 0.132}, "H8": {"Vzz_1e21_V_per_m2": 2.6, "asymmetry": 0.09, "isotope": "2H", "quadrupole_coupling_size_MHz": 0.18, "highest_NQR_line_MHz": 0.139}, "H9": {"Vzz_1e21_V_per_m2": 3.37, "asymmetry": 0.18, "isotope": "2H", "quadrupole_coupling_size_MHz": 0.233, "highest_NQR_line_MHz": 0.185}, "H10": {"Vzz_1e21_V_per_m2": 2.42, "asymmetry": 0.07, "isotope": "2H", "quadrupole_coupling_size_MHz": 0.167, "highest_NQR_line_MHz": 0.128}}}, "ground_state": {"method": "r²SCAN+rVV10", "program": "dft", "energy_above_hull_meV_per_atom": 130, "magnetic_order": "none"}, "notes_on_the_results": {"notes": ["By Löwdin's projections, N1's p orbital along the axis of Vzz holds 0.98 electrons, and the two across it 1.56 each on average; N3's p orbital along the axis of Vzz holds 1.13 electrons, and the two across it 1.42 each on average; N4's p orbital along the axis of Vzz holds 1.78 electrons, and the two across it 1.16 each on average. These counts move charge from anions to cations, so they compare only between sites with like neighbours, and to about 0.03 electron. In our tests such counts followed large changes of a gradient, but not always those of about 10%.", "Where the asymmetry is near 1, Vzz's sign and axis say little.", "The remaining notes are on the crystal's structure and ground state.", "Learned potentials relaxed some other structures of this formula and put them higher, and DFT didn't calculate them, so one may still be lower."]}, "run_times": {"this_property": ["r²SCAN+rVV10 single point with electric field gradients (44 atoms, 100 k-points): 25 s on 16 vCPUs (AMD EPYC).", "r²SCAN+rVV10 single point (44 atoms, 100 k-points): 27 s on 16 vCPUs (AMD EPYC).", "Together these used 14 vCPU-minutes."]}}